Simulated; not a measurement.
{"formula": "CdGeP2", "space_group": "I-42d", "property": "relaxed structure and ground state", "method": {"name": "OFR2", "program": "VASP 6.6.1", "in_general": "The crystal is relaxed with density functional theory in VASP, a plane-wave PAW code, using OFR2, a meta-GGA functional that takes the density's Laplacian in place of the orbitals' kinetic energy, with spin. DFT starts from a learned potential's guess (PET-MAD or PET-OMat) where that lies near the starting structure, and from the starting structure too where the guess goes far. A few collinear magnetic orders are tried wherever a moment survives, and the relaxation keeps the starting symmetry unless such an order lowers it. All this is at 0 K, for perfectly ordered crystals, without zero-point energy, spin–orbit coupling, a Hubbard U or long-range dispersion forces. VASP gives the energies, forces and stresses, and our own optimiser moves the atoms and the cell, with the stress corrected for the finite cutoff. In our tests 14 of 17 magnets with up to four atoms gave a result, for 4 to 38 core-hours each, and most larger ones hadn't after three hours on 16 CPUs. Its stress missed its energy's slope by enough to move the volumes of elemental H, Mn and Fe by 4 to 5%, and its forces on Zr were noisy by up to 0.08 eV/Å. Two elements that it doesn't take here converged in it to energies that seem too low by over 0.1 eV per atom, and a compound could do the same.", "caveats": ["In our tests this functional took one or more elements, which it isn't run on, to energies that seem too low by over 0.1 eV per atom. A compound could do the same."]}, "values": {"volume_Å3_per_atom": 22.21, "density_g_per_cm3": 4.62, "formation_energy_eV_per_atom": -0.138, "band_gap_eV": 0.97, "least_direct_gap_eV": 0.97, "magnetic_order": "none"}, "structure": {"cell": {"a": 5.735, "c": 10.805}, "sites": [["Cd", "4a", 0, 0, 0], ["Ge", "4b", 0, 0, 0.5], ["P", "8d", 0.2818, 0.25, 0.125]], "relaxed_in": "OFR2", "starting_structure": "a measured one from the Crystallography Open Database", "before_relaxation": {"space_group": "I-42d", "cell": {"a": 5.738, "c": 10.765}, "sites": [["Cd", "4a", 0, 0, 0], ["Ge", "4b", 0, 0, 0.5], ["P", "8d", 0.2839, 0.25, 0.125]]}}, "measured": ["Measured at an unlisted temperature: a = 5.738 Å and c = 10.765 Å (Zeitschrift für Kristallographie 155, 319, 1981; COD 8103559). The relaxed volume is 0.3% larger. In the measured cell, the relaxed fractional coordinates put every atom within 0.02 Å of its measured place."], "notes_on_the_results": {"notes": ["Relaxed CdGeP₂: space group I-42d, 8 atoms in the primitive cell, 22.21 Å³ per atom, 4.62 g/cm³", "Neighbours: Cd has 4 P at 2.55 Å [CdP₄ tetrahedron, angles 106 to 116°]. Ge has 4 P at 2.33 Å [GeP₄ tetrahedron]. P has 2 Ge at 2.33 Å and 2 Cd at 2.55 Å. The shortest Cd–Cd distance is 3.94 Å, Cd–Ge 3.94 Å and Ge–Ge 3.94 Å.", "Formation energy: −0.138 eV per atom, from hcp Cd (space group P6_3/mmc), Ge (space group Fd-3m) and black P (space group Cmce; measured enthalpies start from red P or else from white P, which lies higher).", "Magnetism: no moments survive from a start with parallel spins.", "Band gap (OFR2): 0.97 eV, direct, at Γ."]}, "run_times": {"this_calculation": ["VASP, OFR2 single point, 3 runs (8 atoms): from 59 s (32 k-points, spin-polarised, light settings) to 89 s (147 k-points) on 4 vCPUs (Intel Xeon), summing to 3.9 min.", "The learned potential PET-OMat, finite-difference Hessian to precondition DFT's relaxation (8 atoms): 10 s on 4 vCPUs (AMD EPYC).", "VASP, OFR2 relaxation (8 atoms, 75 k-points, 3 steps): 1.8 min on 16 vCPUs (AMD EPYC).", "VASP, OFR2 single point with band energies (8 atoms, 147 k-points, bands at 93 k-points): 2.6 min on 16 vCPUs (AMD EPYC).", "Together these used 86 vCPU-minutes."]}}